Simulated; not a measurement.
{"material": "amorphous SiO₂/largely crystalline HfO₂ with an oxide layer of 75% Ge and 25% Zr", "family": "dipole layers between amorphous silica and largely crystalline hafnia", "design": {"dopant": "Zr", "codopant": "Ge", "share": 75}, "added_cations_1e14_per_cm2": {"Ge": 5.44, "Zr": 1.81}, "method": "Learned potentials made this structure. NEP89 quenched the two films, and PET-MAD relaxed them, and then, with every mass set to 25 u, melted the middle of the stack at 5000 K, held it at 3200 K for 4.5 ps, cooled it to 1400 K in 9 ps and then to 100 K, and relaxed it. r²SCAN at 500 eV (PAW, Γ point, dipole correction) then relaxed it for up to 12 steps, towards 0.12 eV/Å. Atoms tagged 0 stayed where the potentials put them, and those tagged 2 moved as one body. The undoped stacks' and crystalline oxides' values were calculated beforehand in the DFT code, with the same PAW files. A threshold shift is the vacuum step of a blank, which is the same stack with a layer of HfO₂, less this stack's.", "check_against_measurements": "This method missed its check: for six elements, differences between mean shifts were 0.32 V off, where 0.25 was allowed and predicting no change gives 0.44. That supports a large change's direction, and not its size. The other quantities are unchecked. No measured shift was compared for Ge. No measured shift was compared for Zr.", "limits": "There is no silicon channel, gate metal or fixed charge, and the layer was put at the interface by hand. The potentials have no explicit long-range electrostatics. PET-MAD's energies favour large dipoles more than r²SCAN's do, so it probably exaggerates differences between layers. The slab's free faces can set its gap. The melt's height is fixed by an assumed volume for each oxide, which the added thickness mostly repeats.", "note": "This is one small glass. Its step scatters from glass to glass by 0.6 to 1.2 V, depending on the layer, so only the mean of many is a prediction. A state's shares are as the DFT code divides it among the atoms, and another division would give other shares.", "zero_of_the_shifts": "The blank only adds HfO₂ to HfO₂, which should shift nothing, yet its vacuum step lies 0.26 ± 0.05 V from that of the stack with no layer, for an unknown cause. So the zero of these shifts is unsure by about that much, and those from the blank were mostly more negative than the measured ones. This layer's mean shift is negative from the blank and positive from the stack with no layer, so the calculation doesn't show which way it moves a threshold.", "threshold_shift_of_all_cells_V": {"mean": -0.076, "standard_error": 0.07, "cells": 124, "mean_from_the_stack_with_no_layer": 0.179}, "r2SCAN": {"vacuum_step_hafnia_less_silica_eV": -1.006, "slab_gap_eV": 4.236, "highest_filled_state_shares": {"O": 0.96, "Si": 0.0, "Hf": 0.04, "Ge": 0.0, "Zr": 0.0}, "lowest_empty_state_shares": {"O": 0.44, "Si": 0.01, "Hf": 0.2, "Ge": 0.1, "Zr": 0.26}, "threshold_shift_V": 0.04, "largest_force_left_eV_per_angstrom": 0.095, "dopants": {"Ge": {"effective_coordination_number": 4.44, "oxygen_bond_angstrom": 1.796, "share_of_its_oxygens_on_Si": 0.25, "share_of_its_oxygens_on_Hf": 0.79}, "Zr": {"effective_coordination_number": 4.59, "oxygen_bond_angstrom": 2.039, "share_of_its_oxygens_on_Si": 0.3, "share_of_its_oxygens_on_Hf": 0.7}}, "Si_O_Si_bridges": 42, "oxygens_on_one_Si": 12, "O_O_bonds": 0}, "HSE06_on_that_structure": {"vacuum_step_hafnia_less_silica_eV": -1.083, "slab_gap_eV": 5.327}, "structure_from_the_learned_potentials": {"cell_angstrom": [10.5, 10.5, 29.0], "elements": "O Si Si Si O O O Si O O O O O O O Si O O Si Si O O Si O O Si O O Si O Si O Si O Si O O O Si O O O O O Si Si O O O Si O O O O Si O O Si O O O O O Si O Si O Si Si Si O O O O Hf O O O Hf Hf O Hf O Hf Hf O O Hf O O O O Hf O O O O Hf Hf O O O Hf O O Hf O O O O Hf O Hf Hf O O Hf Hf Hf O O O O O O O O O Hf O O Hf Hf Hf Hf O O O O Hf O O O O O O Ge Zr O O O Ge Ge O O O O O O O O Ge O O Zr O Ge Ge", "tags": "000101011001010100111011011100010111100000010000100101010111101011000101121212111112222212121112122222221121222112121211212212111121221211222111111111111111111111111111", "positions_angstrom": [[7.743, 0.365, 5.566], [9.655, 6.299, 8.184], [7.18, 1.645, 6.441], [8.616, 6.848, 11.123], [1.966, 5.513, 5.768], [2.673, 4.01, 9.667], [10.245, 7.582, 7.399], [2.215, 9.568, 10.369], [0.746, 10.185, 10.656], [6.762, 8.245, 5.371], [7.498, 1.3, 8.019], [1.373, 4.612, 11.907], [8.402, 5.485, 7.534], [3.364, 2.766, 11.837], [0.429, 5.288, 8.106], [7.332, 9.532, 11.62], [3.124, 0.401, 6.792], [3.268, 7.054, 7.53], [2.137, 8.014, 13.046], [2.109, 3.475, 11.076], [7.11, 6.266, 11.013], [9.973, 4.476, 5.814], [5.592, 5.811, 10.834], [3.618, 7.848, 13.737], [5.882, 6.712, 7.359], [0.363, 5.441, 12.864], [5.897, 9.143, 12.238], [7.174, 9.921, 10.065], [1.796, 0.036, 7.662], [5.55, 1.588, 6.241], [4.544, 6.226, 8.117], [2.338, 8.344, 11.438], [3.195, 3.532, 8.208], [9.277, 6.801, 9.653], [8.762, 1.618, 11.927], [9.314, 1.34, 10.398], [9.78, 1.886, 13.116], [1.057, 1.199, 8.556], [6.973, 10.341, 8.568], [4.412, 6.795, 5.232], [4.245, 4.676, 7.734], [9.366, 8.758, 5.38], [4.045, 2.17, 8.317], [10.388, 4.62, 14.167], [7.913, 9.271, 5.96], [8.308, 4.665, 6.137], [7.144, 5.593, 5.333], [2.264, 9.379, 8.708], [7.882, 2.987, 11.786], [2.872, 6.86, 5.952], [5.365, 10.351, 8.21], [4.758, 6.537, 9.681], [7.734, 9.245, 7.609], [3.331, 0.196, 10.823], [6.051, 6.814, 5.747], [1.055, 2.313, 10.864], [7.751, 3.126, 6.111], [3.977, 1.272, 11.832], [3.382, 9.939, 15.427], [2.13, 7.576, 16.27], [1.349, 0.697, 15.935], [1.903, 3.441, 7.196], [7.404, 2.646, 17.997], [0.908, 4.65, 6.674], [1.284, 6.69, 13.3], [5.176, 5.479, 13.677], [0.64, 10.018, 6.691], [0.274, 8.526, 6.2], [4.538, 0.976, 7.359], [0.375, 1.139, 10.044], [1.712, 7.989, 5.562], [8.439, 8.343, 11.703], [6.788, 7.853, 20.194], [2.298, 5.829, 21.947], [8.326, 2.256, 19.843], [10.271, 2.334, 21.74], [4.12, 0.581, 19.612], [2.298, 9.33, 21.95], [0.868, 4.124, 18.356], [3.535, 5.61, 19.947], [9.52, 1.316, 16.33], [9.378, 5.218, 16.116], [9.332, 0.572, 18.983], [3.764, 9.328, 23.347], [6.428, 0.586, 22.245], [7.544, 2.337, 21.948], [5.016, 5.835, 21.763], [6.428, 7.583, 22.246], [9.779, 3.395, 19.124], [5.059, 0.582, 23.72], [5.524, 5.812, 19.034], [7.874, 4.085, 23.764], [8.108, 9.363, 19.628], [7.684, 5.562, 17.375], [7.02, 3.895, 20.011], [7.541, 9.335, 21.95], [7.108, 0.58, 20.185], [3.764, 2.328, 23.347], [9.021, 2.334, 23.328], [10.313, 7.584, 23.695], [7.873, 0.586, 23.763], [10.269, 5.833, 21.74], [3.763, 5.829, 23.345], [5.016, 9.334, 21.764], [8.899, 6.974, 15.415], [0.615, 0.518, 18.028], [2.616, 7.578, 23.764], [3.794, 2.208, 15.924], [2.616, 4.079, 23.763], [5.059, 7.58, 23.72], [1.184, 0.579, 22.228], [5.632, 4.211, 10.535], [0.78, 7.72, 18.25], [1.184, 4.079, 22.225], [5.402, 4.215, 17.036], [2.616, 0.578, 23.768], [5.354, 3.154, 15.43], [9.021, 5.833, 23.328], [4.926, 9.334, 13.947], [6.546, 1.594, 15.589], [10.314, 4.08, 23.696], [7.085, 8.569, 17.895], [10.312, 0.583, 23.696], [5.059, 4.082, 23.722], [1.764, 7.526, 20.061], [5.017, 2.336, 21.764], [1.513, 0.548, 20.16], [5.75, 3.878, 13.388], [3.076, 9.459, 19.937], [9.732, 8.392, 19.157], [2.299, 2.327, 21.95], [7.099, 7.494, 15.961], [1.183, 7.58, 22.226], [9.02, 9.333, 23.328], [3.074, 2.21, 19.881], [7.543, 5.834, 21.948], [0.189, 9.172, 16.774], [5.164, 7.257, 16.915], [7.874, 7.583, 23.762], [6.428, 4.084, 22.246], [10.269, 9.333, 21.74], [8.294, 3.593, 15.491], [4.215, 3.803, 19.667], [4.02, 5.028, 14.754], [9.548, 5.962, 12.079], [0.002, 5.926, 17.729], [1.613, 9.256, 15.675], [0.111, 2.478, 14.805], [4.774, 6.005, 12.221], [1.814, 4.21, 20.18], [0.424, 3.754, 16.424], [2.858, 1.129, 14.962], [5.809, 7.547, 18.726], [1.822, 2.24, 18.259], [1.886, 2.204, 13.989], [1.356, 9.18, 13.902], [2.706, 5.538, 18.037], [4.039, 0.696, 13.384], [5.538, 1.551, 11.465], [6.46, 9.093, 15.062], [7.9, 0.33, 12.386], [7.992, 2.116, 16.413], [2.054, 9.515, 18.236], [6.241, 6.339, 14.484], [3.588, 6.224, 16.401], [4.184, 7.831, 19.378], [6.185, 3.132, 11.761], [6.606, 4.49, 18.358]]}, "structure_after_r2SCAN": {"cell_angstrom": [10.5, 10.5, 29.0], "elements": "O Si Si Si O O O Si O O O O O O O Si O O Si Si O O Si O O Si O O Si O Si O Si O Si O O O Si O O O O O Si Si O O O Si O O O O Si O O Si O O O O O Si O Si O Si Si Si O O O O Hf O O O Hf Hf O Hf O Hf Hf O O Hf O O O O Hf O O O O Hf Hf O O O Hf O O Hf O O O O Hf O Hf Hf O O Hf Hf Hf O O O O O O O O O Hf O O Hf Hf Hf Hf O O O O Hf O O O O O O Ge Zr O O O Ge Ge O O O O O O O O Ge O O Zr O Ge Ge", "tags": "000101011001010100111011011100010111100000010000100101010111101011000101121212111112222212121112122222221121222112121211212212111121221211222111111111111111111111111111", "positions_angstrom": [[7.743, 0.365, 5.566], [9.655, 6.299, 8.184], [7.18, 1.645, 6.441], [8.662, 6.843, 11.126], [1.966, 5.513, 5.768], [2.692, 4.014, 9.659], [10.245, 7.582, 7.399], [2.281, 9.552, 10.366], [0.828, 10.178, 10.691], [6.762, 8.245, 5.371], [7.498, 1.3, 8.019], [1.472, 4.616, 11.876], [8.402, 5.485, 7.534], [3.468, 2.747, 11.779], [0.429, 5.288, 8.106], [7.369, 9.516, 11.602], [3.124, 0.401, 6.792], [3.268, 7.054, 7.53], [2.253, 7.976, 13.011], [2.18, 3.447, 11.071], [7.158, 6.255, 11.035], [9.973, 4.476, 5.814], [5.655, 5.779, 10.794], [3.732, 7.774, 13.711], [5.882, 6.712, 7.359], [0.45, 5.435, 12.822], [5.922, 9.113, 12.173], [7.222, 9.91, 10.05], [1.796, 0.036, 7.662], [5.55, 1.588, 6.241], [4.544, 6.226, 8.117], [2.44, 8.309, 11.405], [3.195, 3.532, 8.208], [9.286, 6.816, 9.644], [8.83, 1.568, 11.926], [9.368, 1.283, 10.397], [9.872, 1.8, 13.098], [1.057, 1.199, 8.556], [6.973, 10.341, 8.568], [4.412, 6.795, 5.232], [4.245, 4.676, 7.734], [9.366, 8.758, 5.38], [4.045, 2.17, 8.317], [10.501, 4.574, 14.097], [7.913, 9.271, 5.96], [8.308, 4.665, 6.137], [7.144, 5.593, 5.333], [2.264, 9.379, 8.708], [7.985, 2.956, 11.757], [2.872, 6.86, 5.952], [5.365, 10.351, 8.21], [4.794, 6.526, 9.675], [7.734, 9.245, 7.609], [3.406, 0.175, 10.797], [6.051, 6.814, 5.747], [1.114, 2.294, 10.878], [7.751, 3.126, 6.111], [4.09, 1.253, 11.774], [3.515, 9.899, 15.36], [2.245, 7.548, 16.188], [1.499, 0.666, 15.854], [1.903, 3.441, 7.196], [7.599, 2.571, 17.927], [0.908, 4.65, 6.674], [1.366, 6.68, 13.274], [5.291, 5.395, 13.615], [0.64, 10.018, 6.691], [0.274, 8.526, 6.2], [4.538, 0.976, 7.359], [0.432, 1.117, 10.065], [1.712, 7.989, 5.562], [8.484, 8.338, 11.705], [6.966, 7.796, 20.08], [2.524, 5.778, 21.833], [8.533, 2.192, 19.757], [10.497, 2.283, 21.626], [4.313, 0.52, 19.482], [2.525, 9.279, 21.836], [1.088, 4.066, 18.248], [3.755, 5.56, 19.837], [9.706, 1.258, 16.314], [9.569, 5.173, 16.04], [9.523, 0.493, 18.936], [3.99, 9.277, 23.233], [6.655, 0.534, 22.131], [7.77, 2.286, 21.834], [5.242, 5.784, 21.649], [6.655, 7.532, 22.132], [10.01, 3.268, 18.969], [5.285, 0.531, 23.606], [5.73, 5.754, 18.921], [8.1, 4.035, 23.65], [8.281, 9.309, 19.529], [7.876, 5.495, 17.274], [7.25, 3.855, 19.917], [7.767, 9.284, 21.836], [7.286, 0.535, 20.078], [3.99, 2.277, 23.233], [9.247, 2.283, 23.214], [10.539, 7.533, 23.581], [8.099, 0.536, 23.649], [10.496, 5.782, 21.626], [3.989, 5.778, 23.231], [5.242, 9.283, 21.65], [9.064, 6.908, 15.298], [0.789, 0.503, 17.959], [2.842, 7.527, 23.649], [3.956, 2.127, 15.87], [2.842, 4.028, 23.649], [5.286, 7.529, 23.606], [1.41, 0.528, 22.114], [5.752, 4.192, 10.442], [0.937, 7.67, 18.169], [1.41, 4.028, 22.111], [5.628, 4.108, 16.936], [2.842, 0.527, 23.654], [5.501, 3.063, 15.343], [9.247, 5.782, 23.214], [5.031, 9.284, 13.922], [6.73, 1.537, 15.496], [10.54, 4.029, 23.582], [7.266, 8.509, 17.772], [10.538, 0.532, 23.582], [5.286, 4.031, 23.607], [1.953, 7.483, 19.953], [5.243, 2.284, 21.65], [1.724, 0.51, 20.049], [5.874, 3.806, 13.309], [3.267, 9.406, 19.81], [9.885, 8.302, 19.078], [2.525, 2.276, 21.835], [7.272, 7.432, 15.851], [1.41, 7.529, 22.111], [9.246, 9.282, 23.214], [3.298, 2.161, 19.767], [7.769, 5.783, 21.834], [0.316, 9.152, 16.715], [5.324, 7.193, 16.802], [8.1, 7.532, 23.648], [6.655, 4.033, 22.132], [10.495, 9.282, 21.626], [8.551, 3.497, 15.423], [4.44, 3.753, 19.561], [4.146, 4.945, 14.694], [9.629, 5.956, 12.045], [0.2, 5.864, 17.644], [1.736, 9.233, 15.618], [0.249, 2.418, 14.761], [4.826, 5.911, 12.178], [2.033, 4.153, 20.068], [0.656, 3.72, 16.315], [2.998, 1.094, 14.881], [5.998, 7.488, 18.603], [2.049, 2.193, 18.144], [2.02, 2.161, 13.907], [1.496, 9.169, 13.844], [2.919, 5.5, 17.926], [4.215, 0.693, 13.331], [5.628, 1.537, 11.33], [6.617, 9.022, 14.946], [7.916, 0.316, 12.382], [8.165, 2.047, 16.346], [2.218, 9.472, 18.126], [6.367, 6.256, 14.403], [3.719, 6.214, 16.275], [4.374, 7.776, 19.262], [6.294, 3.102, 11.666], [6.802, 4.424, 18.265]]}, "run_times": ["melt and quench of 2 cells with the learned potential PET-MAD, 64 runs (168 atoms): 2,061 to 5,232 s each on 4 vCPUs (AMD EPYC, Intel Xeon).", "r²SCAN relaxation, 128 runs (168 atoms): 105 to 713 s each on 16 vCPUs (AMD EPYC, Intel Xeon).", "HSE06 single point, 3 runs (168 atoms): 410 to 518 s each on 16 vCPUs (AMD EPYC)."]}